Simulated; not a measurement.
{"formula": "IrSn2", "space_group": "Cmce", "property": "Mössbauer parameters", "of": {"nucleus": "119Sn"}, "method": {"name": "r²SCAN", "program": "dft", "known_error": "In our tests its isomer shifts missed 27 measured ones by 0.12 mm/s on average, and its splittings were typically a quarter off, and too large for tin(II)."}, "notes": ["The parameters are for atoms at rest. Velocities are for the γ ray of 23.87 keV. The splitting has the sign of eQVzz, for the excited level's tabulated quadrupole moment Q of −132 mb (Stone, IAEA, INDC(NDS)-0833, 2021). A site's number counts its element's sites in the structure's order.", "The isomer shift is against CaSnO₃ or SnO₂, from the density at the nucleus by a straight line that is fitted to the measured shifts of 27 sites. How well it ranks similar crystals hasn't been tested.", "Spin–orbit coupling is left out, which can move the gradients at and beside Ir and Sn. In our tests it moved some heavy elements' by next to nothing, and Bi's in Bi₂Se₃ by over half."], "values": {"sites": {"Sn1": {"isomer_shift_mm_per_s": 1.61, "quadrupole_splitting_mm_per_s": 0.39, "Vzz_1e21_V_per_m2": -4.7, "asymmetry": 0.16, "Vzz_axis": "at 43° to its shortest bond (to Ir)"}, "Sn2": {"isomer_shift_mm_per_s": 1.87, "quadrupole_splitting_mm_per_s": 0.89, "Vzz_1e21_V_per_m2": -10.4, "asymmetry": 0.5, "Vzz_axis": "at 37° to its shortest bond (to Ir)"}}, "mean_isomer_shift_mm_per_s": 1.74}, "structure": {"cell": {"a": 12.232, "b": 6.357, "c": 6.36}, "sites": [["Ir", "8d", 0.1194, 0, 0], ["Sn", "8e", 0.25, 0.2456, 0.25], ["Sn", "8f", 0, 0.1597, 0.6596]], "relaxed_in": "r²SCAN", "starting_structure": "a guess, made by putting other elements into another crystal's structure, and relaxing or resizing it with learned potentials"}, "ground_state": {"method": "r²SCAN", "program": "dft", "energy_above_hull_meV_per_atom": 26, "magnetic_order": "none"}, "notes_on_the_results": {"notes": ["By Löwdin's projections, Sn1's valence shell holds 1.35 s and 2.54 p electrons, of which the p orbital along the axis of Vzz holds 0.88 electrons, and the two across it 0.83 each on average; Sn2's valence shell holds 1.43 s and 2.62 p electrons, of which the p orbital along the axis of Vzz holds 0.97 electrons, and the two across it 0.82 each on average. These counts move charge from anions to cations, so they compare only between sites with like neighbours, and to about 0.03 electron. In our tests an imbalance of under 0.2 electron followed the gradient poorly. In a few test crystals an s electron was worth about +3.6 mm/s of shift, and a p electron −0.4.", "The remaining notes are on the crystal's structure and ground state.", "The crystal lies 26 meV per atom above another structure of this formula, a measured one (COD 9009019) in space group Fm-3m."]}, "run_times": {"this_property": ["r²SCAN single point with electric field gradients, 2 runs (12 atoms): 12 s (360 k-points) and 23 s (768 k-points) on 16 vCPUs (Intel Xeon).", "r²SCAN single point (12 atoms, 360 k-points): 17 s on 16 vCPUs (Intel Xeon).", "Together these used 14 vCPU-minutes."]}}